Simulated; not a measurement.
{"formula": "Ag3In", "space_group": "Pm-3m", "property": "electric field gradients and quadrupole couplings", "method": {"name": "r²SCAN", "program": "dft", "known_error": "In our tests on 74 crystals, 83 quadrupole couplings of various elements lay typically 10% from the measured ones, and within 25% four times in five, though small ones can be far off."}, "notes": ["The gradients are for atoms at rest. Vzz is the tensor's principal value of largest size.", "Spin–orbit coupling is left out, which can move the gradients at and beside In. In our tests it moved some heavy elements' by next to nothing, and Bi's in Bi₂Se₃ by over half.", "The remaining notes are on the crystal's structure and ground state.", "A real form can lie above another if it is made at high pressure or temperature. DFT can also misrank two forms, as r²SCAN puts rutile above anatase, and hcp Co above bcc."], "caution": "The crystal's structure or ground state is in some doubt; see the notes after the results.", "values": {"sites": {"Ag": {"Vzz_1e21_V_per_m2": -2.98, "asymmetry": 0.0, "Vzz_axis": "along ⟨100⟩"}, "In": {"Vzz_1e21_V_per_m2": 0.0}}}, "structure": {"cell": {"a": 4.186}, "sites": [["Ag", "3c", 0, 0.5, 0.5], ["In", "1a", 0, 0, 0]], "relaxed_in": "r²SCAN", "starting_structure": "a measured one from the Crystallography Open Database"}, "ground_state": {"method": "r²SCAN", "program": "dft", "energy_above_hull_meV_per_atom": 13, "magnetic_order": "none"}, "notes_on_the_results": {"notes": ["By Löwdin's projections, Ag's d orbitals hold 9.83 electrons, and dxy + dx²−y² − (dxz + dyz)/2 − dz² is −0.03, with z along the axis of Vzz. These counts move charge from anions to cations, so they compare only between sites with like neighbours, and to about 0.03 electron. A positive imbalance makes Vzz more positive, but uneven p orbitals, which aren't counted, often outweigh it.", "The remaining notes are on the crystal's structure and ground state.", "The crystal lies 13 meV per atom above another structure of this formula, one built by analogy with a form of Au₃In, in space group Pmmn."]}, "run_times": {"this_property": ["r²SCAN single point with electric field gradients, 2 runs (4 atoms): 14 s (5,488 k-points) and 26 s (13,718 k-points) on 4 vCPUs (Intel Xeon).", "r²SCAN single point (4 atoms, 2,916 k-points): 5 s on 4 vCPUs (AMD EPYC).", "Together these used 3.0 vCPU-minutes."]}}